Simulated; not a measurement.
{"formula": "Sr3SnAs4", "space_group": "Pnma", "property": "point defect", "of": {"defect": "O on As's site", "site": ["As", "4c", 0.1849, 0.25, 0.7879]}, "method": {"name": "HSE06 supercell at one k-point, with the atoms held where r²SCAN+rVV10 left them after a search in PBEsol, and corrected for its size", "program": "VASP 6.6.1, with our DFT code for the band gap and the permittivities, our DFT code for the step to the valence-band top, and pydefect 0.10.1 for the correction", "known_error": "Twenty donors' levels were 0.13 eV from measured ones on average, but the eight deeper than 0.1 eV were 0.3 off and the worst 1.2. Any check of this hybrid's levels against measurement, here or in the notes, used r²SCAN's step from the supercell's highest filled level to the valence-band top. None was repeated with the hybrid's own step, which is used here. That step is calculated in our DFT code, and is taken to be the same in VASP."}, "notes": ["Charges from +1 to −1 were calculated, in a supercell of 64 atoms whose images lie 13.1 Å apart. There, at one mean-value k-point, away from Γ, VASP relaxed 14 defect structures with PBEsol, and then, with r²SCAN+rVV10, the best at each charge that the defect held. A relaxation stops, often at its first step in the second functional, once it is predicted to gain under 4 meV more in the first or 8 meV in the second, and that gain is counted. One that runs out of steps may have up to 50 meV left. The size correction (after Kumagai and Oba) uses a static permittivity of 19 to 29 by axis. Of three sites it is on the one that is lowest at a charge of +1, by 0.69 and 1.22 eV in PBEsol. Its other charges were started only there, and on another site its levels may differ.", "Only the nearest neighbours are listed, so longer bonds may be left out."], "caution": "The crystal's structure or ground state is in some doubt; see the notes after the results.", "values": {"host_band_gap_eV": 1.15, "stable_charges": [1, -1], "transition_levels": [{"charges": "+1/-1", "above_valence_band_eV": 0.66, "below_conduction_band_eV": 0.49}]}, "structure": {"cell": {"a": 8.546, "b": 10.811, "c": 9.982}, "sites": [["Sr", "4c", 0.156, 0.25, 0.0903], ["Sr", "8d", 0.0514, 0.5536, 0.3102], ["Sn", "4c", 0.265, 0.25, 0.5425], ["As", "4c", 0.0205, 0.25, 0.3897], ["As", "4c", 0.1849, 0.25, 0.7879], ["As", "8d", 0.1304, 0.5327, 0.9603]], "relaxed_in": "r²SCAN+rVV10", "starting_structure": "a calculated one from the Alexandria database"}, "ground_state": {"method": "r²SCAN+rVV10", "program": "our DFT code", "energy_above_hull_meV_per_atom": 83, "magnetic_order": "none"}, "notes_on_the_results": {"notes": ["VASP then ran HSE06 on four of the defect's structures and on the perfect cell, with the atoms held. Those are the states that were stable in r²SCAN or might become so, and the hybrid hasn't tested any other charge. The valence-band top is the perfect cell's highest level, moved by HSE06's own step from its k-point to the true top, and the gap of 1.1 eV is HSE06's by our DFT code. These values leave out spin–orbit coupling, which hardly changes the ground state's gap. The step from the perfect cell's highest filled level to the valence-band top is 0.43 eV, by two HSE06 runs in our DFT code on r²SCAN+rVV10's structures: the perfect supercell at its one k-point, and the crystal's own cell on a k-mesh. Having only one k-point shifts that level, usually downwards through the exact exchange, and counting the step from it cancels that error.", "As the Fermi level rises through the gap, the defect's charge goes from +1 to −1. (+1/−1) lies 0.66 eV above the valence-band top and 0.49 eV below the conduction-band bottom. It takes more than one electron at once (negative U), and there the charge 0 lies 0.48 eV higher by a hydrogen-like estimate.", "Counting from the valence-band top, the study from r²SCAN+rVV10's energies, in the same gap, has (+1/−1) at 0.63 eV.", "At a charge of +1, it has 1 Sn at 2.08 Å and 2 Sr at 2.79 to 2.95 Å, where As had 1 Sn at 2.54 Å and 3 Sr at 3.03 to 3.09 Å (of which 1 Sr is now 3.57 Å away), and lies 0.6 Å off the site. At a charge of −1, it has 1 Sn at 2.31 Å and 3 Sr at 2.38 Å, where As had 1 Sn at 2.54 Å and 3 Sr at 3.03 to 3.09 Å (of which 1 Sn is now 3.32 Å away), and lies 1.5 Å off the site.", "The remaining notes are on the crystal's structure and ground state.", "At its size, the gap in r²SCAN+rVV10 is typically 20 to 40% too narrow, by our tests, and can be under half the real one."]}, "run_times": {"this_property": ["Our DFT code, r²SCAN single point, 2 runs (32 atoms): 9 s (54 k-points) and 12 s (3×3×3 k-mesh) on 16 vCPUs (AMD EPYC).", "Our DFT code, r²SCAN single point with band energies, 4 runs (32 atoms, 36 k-points): from 17 s (bands at 4 k-points) to 43 s (bands at 22 k-points) on 16 vCPUs, summing to 2.0 min.", "Our DFT code, HSE06 single point with band energies (32 atoms, 8 k-points, bands at 5 k-points): 3.9 min on 32 vCPUs (AMD EPYC).", "Our DFT code, r²SCAN DFPT Γ-point phonons, permittivity and Born charges with their ground state (32 atoms, 36 k-points, 288-point k-mesh for the density and further k-points of its own for the field's response): 19 min on 32 vCPUs (Intel Xeon).", "pydefect, finite-size charge corrections, 18 runs: 1 to 4 s each on 4 vCPUs, summing to 36 s.", "Our DFT code, HSE06 single point of the perfect supercell for the step to the valence-band top (64 atoms, 1 k-point): 39 s on 16 vCPUs (Intel Xeon).", "Our DFT code, HSE06 single point with band edges for the step to the valence-band top (32 atoms, 27 k-points): 3.0 min on 16 vCPUs (Intel Xeon).", "Its runs, timed or not, include those on the perfect crystal, and the semilocal search for the defect's structures."]}}